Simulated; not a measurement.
{"material": "amorphous Ge₅Te₈₁Se₁₄", "nominal_atomic_percent": {"Ge": 5.0, "Se": 14.0, "Te": 81.0}, "how_its_cells_were_made": "A learned potential (a NEP) cooled 6 melts of about 100 atoms (starting temperature 1200 K) at 0.7 K/ps, under 0.3 GPa, and another, PET-MAD, annealed them. VASP, in r²SCAN+rVV10 without spin, then relaxed each glass's atoms and volume at 0 K. The melts were cooled under a load, which was chosen to bring six trial glasses near their measured densities. So fast a quench leaves more disorder than a real glass has, and the composition may really crystallise or unmix.", "cell": "Number 6 of 6. One cell's values scatter about the glass's.", "atoms_in_the_cell": {"Ge": 5, "Se": 14, "Te": 81}, "structure": {"method": "A learned potential's quench, last relaxed in r²SCAN+rVV10 by our DFT code.", "cubic_cell_side_angstrom": 15.286, "positions_angstrom": {"Ge": [[10.86, 12.2, 7.23], [10.74, 7.56, 1.87], [7.66, 11.67, 8.56], [14.77, 11.74, 7.82], [4.9, 3.92, 0.58]], "Se": [[1.64, 11.7, 6.89], [7.15, 3.32, 0.0], [9.52, 13.1, 9.04], [9.46, 12.73, 5.38], [0.23, 6.52, 12.62], [13.94, 9.55, 8.08], [12.76, 11.3, 10.67], [10.77, 9.84, 7.73], [9.74, 8.9, 0.14], [8.45, 9.81, 7.26], [9.03, 12.8, 15.03], [2.1, 14.94, 2.34], [4.51, 3.96, 2.86], [10.44, 4.36, 4.39]], "Te": [[13.27, 8.92, 5.51], [9.29, 8.03, 4.01], [11.21, 12.53, 12.39], [1.58, 0.58, 6.18], [14.71, 12.17, 2.81], [3.81, 7.94, 2.16], [8.32, 0.43, 12.5], [6.99, 1.04, 9.28], [1.08, 14.88, 13.69], [12.31, 1.91, 14.55], [14.24, 1.06, 4.7], [6.53, 6.52, 12.89], [13.19, 1.8, 8.46], [9.09, 9.85, 11.73], [12.47, 0.33, 10.78], [13.09, 4.25, 9.91], [10.96, 11.8, 3.51], [6.68, 13.84, 3.28], [4.09, 6.04, 14.64], [7.62, 1.25, 6.15], [2.22, 10.82, 11.81], [1.1, 6.22, 4.06], [5.89, 3.6, 9.37], [1.84, 9.18, 0.24], [5.56, 8.6, 7.85], [0.99, 5.42, 10.36], [11.1, 3.18, 2.1], [2.74, 5.39, 6.06], [8.71, 7.15, 10.9], [11.64, 8.44, 13.68], [13.11, 13.38, 6.65], [3.93, 9.55, 13.72], [3.56, 13.48, 13.23], [3.57, 6.49, 10.49], [5.42, 12.01, 1.71], [1.68, 12.68, 1.19], [6.64, 12.17, 14.4], [10.99, 6.15, 12.23], [10.14, 1.76, 7.32], [0.68, 8.87, 4.72], [3.85, 9.87, 4.16], [0.89, 1.4, 11.65], [13.21, 8.05, 2.5], [5.85, 12.99, 7.17], [7.91, 2.01, 3.41], [13.08, 10.86, 0.9], [6.9, 3.78, 12.74], [13.73, 3.66, 5.84], [5.24, 1.17, 3.03], [3.04, 8.63, 8.81], [10.45, 2.01, 11.7], [9.54, 3.96, 8.94], [3.92, 13.26, 9.06], [4.22, 1.58, 6.2], [7.51, 10.01, 2.79], [14.92, 12.65, 10.33], [6.44, 8.19, 1.04], [3.28, 1.94, 14.95], [10.02, 5.34, 0.71], [3.4, 2.5, 8.8], [14.38, 1.0, 0.94], [2.57, 3.45, 12.68], [14.23, 8.57, 11.71], [9.02, 0.08, 15.17], [10.01, 6.04, 7.22], [12.71, 13.26, 14.53], [0.58, 3.32, 1.5], [11.43, 0.69, 4.42], [13.71, 4.11, 13.44], [8.07, 5.15, 3.65], [6.97, 5.1, 6.19], [6.66, 10.86, 10.85], [12.9, 6.1, 7.87], [5.12, 14.98, 10.98], [0.9, 3.65, 7.39], [5.38, 7.46, 5.3], [0.01, 10.52, 13.49], [14.11, 5.24, 0.66], [1.89, 13.44, 4.75], [11.29, 14.29, 2.27], [5.32, 0.03, 14.56]]}}, "density": {"method": "The volume that VASP's r²SCAN+rVV10 gave after the learned potential's quench.", "known_error": "It was about 4% under the measured density in 32 chalcogenide glasses and films.", "g_per_cm3": 5.49}, "thermal_conductivity": {"method": "Calculated by the harmonic theory of Allen and Feldman, in r²SCAN+rVV10 without spin, by our plane-wave PAW DFT code. That relaxed the cell's atoms again at its volume, to 0.003 eV/Å, and found its force constants by perturbation theory, at 300 eV and Γ. They were interpolated to 4×4×4 wavevectors, with the long-ranged forces of the Born charges. A mode's diffusivity sums its couplings to the others by the heat flux, and we gave that sum's delta function a Gaussian's standard deviation of 0.26 meV, which is four spacings of the lower half of the modes. The modes have Bose–Einstein statistics, and the structure is frozen at every temperature. Anharmonicity, the long free paths of sound waves, any electrons' heat and a film's interfaces are left out.", "known_error": "It usually reads low, and it failed its check on changes. For about 35 chalcogenide glasses and films at room temperature, it gave a median of about 0.75 of the measured value, and 0.6 to 1.15 for eight in ten. Most bulk selenides read about 0.7, as did Ge₂Sb₂Te₅, the best-measured film, while one laboratory's films and two Te-rich glasses mostly read high. It followed the changes among bulk Ge–Ga–Se glasses, but among like tellurides it did worse than assuming none. Other temperatures are unchecked, and many such glasses soften or crystallise below 600 K.", "at_300_k_w_per_m_k": 0.131, "along_x_y_and_z_at_300_k_w_per_m_k": [0.136, 0.122, 0.136], "by_temperature_w_per_m_k": {"100 K": 0.125, "150 K": 0.129, "200 K": 0.13, "250 K": 0.131, "300 K": 0.131, "400 K": 0.132, "500 K": 0.132, "600 K": 0.132}}, "dielectric_response": {"method": "Perturbation theory in r²SCAN+rVV10 by our DFT code, on one shifted k-point, with the ions' part from the harmonic modes at Γ. One soft mode can dominate that part in a cell.", "known_error": "These weren't checked against measurements, and defect levels in a quenched cell's gap can inflate them. In 99 chalcogenide cells the electronic constant was a median 6% above that of a method in VASP, and the static one 9%. In this cell, the program warned that the k-points may be too few for this response.", "electronic_dielectric_constant": 17.0, "static_dielectric_constant": 38.3, "mean_born_charges_e": {"Ge": 2.49, "Se": -1.7, "Te": 0.14}}, "run_times": ["r²SCAN+rVV10 relaxation, perturbation theory with a field and Allen–Feldman sums in our DFT code (100 atoms): 3,669 s on 16 vCPUs (AMD EPYC)."]}